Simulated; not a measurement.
{"formula": "Bi2CuTaO6", "space_group": "P2_1/c", "property": "effective masses", "method": {"name": "r²SCAN without spin–orbit coupling or phonons, as the bare bands' conductivity masses, averaged over each edge's carriers at 300 K", "program": "The DFT code and BoltzTraP2 26.3.1", "known_error": "Without spin–orbit coupling, masses in compounds of Tl, Pb, Bi, Po or At can be far off, and in our tests on two lead chalcogenides were about four times the measured ones or more."}, "notes": ["A carrier's mass is the harmonic mean over directions.", "The distance to the next band is the least at one k-point, among the states within 0.1 eV of the edge.", "Spin–orbit coupling on its heavy atoms can change the masses markedly.", "Coordinates of k are in the reciprocal axes of the conventional cell.", "The remaining notes are on the crystal's structure and ground state.", "r²SCAN binds monovalent Cu in oxides too weakly against divalent Cu and the metal, by about 0.1 eV for each Cu atom in our test against measurement. So it makes Cu₂O unstable against CuO and Cu, though the real one is stable.", "r²SCAN puts Cu's and Ag's filled d levels too high, so such a compound's gap is typically 0.8 to 1.5 eV too narrow, and can close.", "With spin–orbit coupling a gap in r²SCAN is usually too narrow, so it needn't be nearer the real one than the gap without."], "caution": "Some of these results are doubtful; see the notes after them.", "values": {"electron_mass_mₑ": 0.59, "electron_masses_by_direction_mₑ": {"at 12° from c": 0.43, "along b": 0.49, "at 12° from the normal to the bc plane": 1.3}, "electron_density_of_states_mass_mₑ": 0.62, "effective_density_of_conduction_states_at_300_K_per_cm3": 1.2e+19, "conduction_bottom_at": "Γ", "distance_to_the_next_conduction_band_eV": 0.62, "hole_mass_mₑ": 1.7, "hole_masses_by_direction_mₑ": {"along b": 1.2, "at 8° from a": 1.6, "at 8° from the normal to the ab plane": 3.0}, "hole_density_of_states_mass_mₑ": 1.6, "effective_density_of_valence_states_at_300_K_per_cm3": 5.2e+19, "valence_top_at": "zone-boundary point k = (0.5, 0, 0)", "distance_to_the_next_valence_band_eV": 0.0}, "structure": {"cell": {"a": 5.682, "b": 4.985, "c": 11.246, "beta": 118.74}, "sites": [["Bi", "4e", 0.2028, 0.0378, 0.7065], ["Cu", "2a", 0, 0, 0], ["Ta", "2d", 0.5, 0, 0.5], ["O", "4e", 0.1705, 0.2186, 0.4544], ["O", "4e", 0.2628, 0.7295, 0.8471], ["O", "4e", 0.4222, 0.7114, 0.1306]], "relaxed_in": "r²SCAN", "starting_structure": "a calculated one from the Alexandria database"}, "ground_state": {"method": "r²SCAN", "program": "dft", "energy_above_hull_meV_per_atom": 101, "magnetic_order": "none"}, "notes_on_the_results": {"notes": ["With spin–orbit coupling the conduction bottom is at the zone-boundary point k = (0.5, 0, 0), so the electrons' masses may differ from these."]}, "run_times": {"this_property": ["r²SCAN single point with band energies, 6 runs (20 atoms, 36 k-points): from 9 s (bands at 56 k-points) to 24 s (bands at 320 k-points) on 16 vCPUs (AMD EPYC), summing to 99 s.", "BoltzTraP2, band interpolation and Boltzmann transport (20 atoms, 4 bands, 605 irreducible k-points): 24 s on 4 vCPUs (AMD EPYC).", "Together these used 28 vCPU-minutes."]}}